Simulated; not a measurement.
{"formula": "BaSrTiSe4", "space_group": "P2_1/m", "property": "electronic permittivity and Born charges", "method": {"name": "HSE06 perturbation theory, with the ions held, on the structure from r²SCAN+rVV10", "program": "dft", "known_error": "In our tests of HSE06 on 19 crystals without moments, the electronic permittivity was typically 2% from the measured one, and at worst 35% too low."}, "notes": ["The indices and the reflectance, at normal incidence, hold well below the gap and above the vibrations, and the polarisability is by Clausius and Mossotti's relation. A single permittivity is a mean over directions, and the single index and the reflectance follow from the mean electronic permittivity. The principal indices are listed lowest first, and the birefringence is their spread.", "Tensors have x along a and y in the plane of a and b, and a Born tensor is that of the atom at its site's listed position, with a row for each direction of the field. An element's sites are numbered in the structure's order.", "The structure's stability wasn't tested in HSE06.", "The remaining notes are on the crystal's structure and ground state.", "The gap in r²SCAN+rVV10 is typically 20 to 30% too narrow, by our tests."], "caution": "Some of these results are doubtful; see the notes after them.", "structure": {"cell": {"a": 7.053, "b": 6.983, "c": 8.948, "beta": 108.31}, "sites": [["Ba", "2e", 0.2284, 0.25, 0.4305], ["Sr", "2e", 0.277, 0.25, 0.9502], ["Ti", "2e", 0.7198, 0.25, 0.8067], ["Se", "2e", 0.903, 0.25, 0.0767], ["Se", "2e", 0.9172, 0.25, 0.6339], ["Se", "4f", 0.4911, 0.5086, 0.7485]], "relaxed_in": "r²SCAN+rVV10", "starting_structure": "a calculated one from the Alexandria database"}, "values": {"electronic_permittivity": 5.41, "refractive_index": 2.33, "principal_refractive_indices": [2.29, 2.311, 2.375], "birefringence": 0.084, "reflectance_below_the_gap": 0.159, "electronic_polarisability_Å3_per_formula_unit": 29.7, "electronic_permittivity_tensor": [[5.33, 0, 0.03], [0, 5.64, 0], [0.03, 0, 5.26]], "born_charges_e": [{"site": "Ba", "mean": 2.9, "tensor": [[2.47, 0, 0.3], [0, 2.56, 0], [-0.1, 0, 3.67]]}, {"site": "Sr", "mean": 2.3, "tensor": [[2.71, 0, -0.48], [0, 2.37, 0], [-0.02, 0, 1.81]]}, {"site": "Ti", "mean": 2.45, "tensor": [[2.58, 0, 0.08], [0, 2.4, 0], [0.12, 0, 2.37]]}, {"site": "Se1", "mean": -1.93, "tensor": [[-1.5, 0, -0.6], [0, -1.35, 0], [-0.85, 0, -2.95]]}, {"site": "Se2", "mean": -2.05, "tensor": [[-2.77, 0, 0.92], [0, -1.36, 0], [1.14, 0, -2.01]]}, {"site": "Se3", "mean": -1.83, "tensor": [[-1.75, 0.34, -0.11], [0.34, -2.3, 0.15], [-0.15, 0.11, -1.44]]}]}, "ground_state": {"method": "r²SCAN+rVV10", "program": "dft", "energy_above_hull_meV_per_atom": 19, "magnetic_order": "none"}, "notes_on_the_results": {"notes": ["Those differ slightly, which adds to the error of any difference between the runs, and can by itself fail a check.", "The field's k-mesh was a little too coarse. So HSE06's response is corrected by two thirds of the change that r²SCAN shows from that mesh to a converged one, since HSE06's electronic permittivity changed by about that share in our tests. Uncorrected, the mean electronic permittivity is 5.31."]}, "run_times": {"this_property": ["HSE06 single point (14 atoms, 12 k-points): 20 s on 16 vCPUs (AMD EPYC).", "HSE06 DFPT permittivity and Born charges with their ground state (14 atoms, 12 k-points): 14 min on 32 vCPUs (AMD EPYC).", "r²SCAN DFPT permittivity and Born charges with their ground state (14 atoms, 12 k-points): 95 s on 16 vCPUs (AMD EPYC).", "r²SCAN DFPT permittivity and Born charges with their ground state (14 atoms, 36 k-points, further k-points of its own for the field's response): 37 s on 16 vCPUs (AMD EPYC).", "Together these used 8.4 vCPU-hours."]}}